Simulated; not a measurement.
{"formula": "Ca2Rh4PdSb3", "space_group": "P-4m2", "property": "relaxed structure and formation energy", "method": {"name": "r²SCAN", "program": "dft", "known_error": "On compounds other than oxides and halides in our tests, it missed measured formation enthalpies by 0.06 eV per atom and volumes by 1.6% on average. Its competing phases and elements may have used any of our builds. Put on one zero, their energies agreed within 0.13 meV per atom in nine of ten, but about one magnetic run in fifty ended in another state."}, "notes": ["A learned potential took the relaxation's first steps, and DFT finished it. No distortion of lower symmetry was looked for, except any that an order of spins or orbitals brings, so the crystal may be unstable against one.", "The values with spin–orbit coupling rest on a further run, with no atom moved. All the others leave it out.", "The hull is built from a list of measured and predicted phases of these elements, in the same method. Most of those were relaxed by a learned potential and then loosely by DFT, which in a few left the potential's cell as it was.", "In our tests the cohesive energies of 22 transition metals missed by 0.4 eV per atom on average, and a compound carries its elements' errors in proportion.", "The states at the Fermi level are averaged over about 0.1 eV.", "A label such as Rh1 counts that element's sites, in the structure's order.", "Our list of phases has no other structure of this formula, so none was compared."], "structure": {"cell": {"a": 4.263, "c": 11.142}, "sites": [["Ca", "2g", 0, 0.5, 0.2632], ["Rh", "1a", 0, 0, 0], ["Rh", "1b", 0.5, 0.5, 0], ["Rh", "2g", 0, 0.5, 0.6394], ["Pd", "1c", 0.5, 0.5, 0.5], ["Sb", "1d", 0, 0, 0.5], ["Sb", "2g", 0, 0.5, 0.8658]], "relaxed_in": "r²SCAN", "before_relaxation": {"source": "a calculated one from the Alexandria database", "space_group": "P-4m2", "cell": {"a": 4.288, "c": 11.247}, "sites": [["Ca", "2g", 0, 0.5, 0.2637], ["Rh", "1a", 0, 0, 0], ["Rh", "1b", 0.5, 0.5, 0], ["Rh", "2g", 0, 0.5, 0.6404], ["Pd", "1c", 0.5, 0.5, 0.5], ["Sb", "1d", 0, 0, 0.5], ["Sb", "2g", 0, 0.5, 0.8659]]}}, "values": {"formation_energy_eV_per_atom": -0.685, "energy_above_hull_meV_per_atom": 54, "cohesive_energy_eV_per_atom": 4.45, "band_gap_eV": 0.0, "states_at_fermi_level_per_eV_per_atom": 0.67, "unenhanced_sommerfeld_coefficient_mJ_per_K2_per_mol_of_atoms": 1.59, "density_g_per_cm3": 7.9, "volume_Å3_per_atom": 20.25, "magnetic_order": "none", "formation_energy_with_spin_orbit_eV_per_atom": -0.68, "band_gap_with_spin_orbit_eV": 0.0, "states_at_fermi_level_with_spin_orbit_per_eV_per_atom": 0.67, "dimensions_of_bonding": 3, "is_polar": false, "nearest_neighbours_Å": {"Rh–Sb": 2.52, "Rh–Pd": 2.64, "Ca–Rh": 3.2}, "neighbours": {"Ca": "8 Rh (4 at 3.20 and 4 at 3.63 Å), 6 Sb (4 at 3.34 and 2 at 3.39 Å) and 2 Pd at 3.39 Å", "Rh1 and Rh2": "4 Sb at 2.60 Å, 4 Rh at 3.01 Å and 4 Ca at 3.63 Å", "Rh3": "3 Sb (1 at 2.52 and 2 at 2.64 Å), 2 Pd at 2.64 Å and 4 Ca at 3.20 Å", "Pd": "4 Rh at 2.64 Å, 4 Sb at 3.01 Å and 4 Ca at 3.39 Å [distorted cuboctahedron]", "Sb1": "4 Rh at 2.64 Å, 4 Pd at 3.01 Å and 4 Ca at 3.39 Å [distorted cuboctahedron]", "Sb2": "5 Rh (1 at 2.52 and 4 at 2.60 Å) and 4 Ca at 3.34 Å"}, "lowest_mixture_of_other_formulas": [{"formula": "Ca5Rh19Sb12", "space_group": "P-62m", "share_of_atoms": 0.483, "formation_energy_eV_per_atom": -0.666, "structure_is_by_analogy": true}, {"formula": "Ca4Rh7Sb6", "space_group": "Im-3m", "share_of_atoms": 0.352, "formation_energy_eV_per_atom": -0.829, "structure_is_from": "Alexandria"}, {"formula": "CaPd2", "space_group": "Fd-3m", "share_of_atoms": 0.106, "formation_energy_eV_per_atom": -0.716, "structure_is_from": "the Materials Project"}, {"formula": "CaPd2Sb", "space_group": "Pnma", "share_of_atoms": 0.059, "formation_energy_eV_per_atom": -0.836, "structure_is_from": "Alexandria"}], "energy_above_that_mixture_meV_per_atom": 54}, "notes_on_the_results": {"notes": ["The formation energy is relative to fcc Ca, fcc Rh, fcc Pd (ferromagnetic in r²SCAN, unlike the real metal; the moments lower that metal by about 10 meV per Pd atom) and rhombohedral Sb.", "No lower state came from starting with parallel or opposed spins."]}, "run_times": {"relaxation_and_ground_state": ["The learned potential PET-MAD, first guess at the structure, which DFT may not use (10 atoms): 11 s on 4 vCPUs (AMD EPYC).", "r²SCAN single point, 8 runs (10 atoms): from 11 s (196 k-points, light settings) to 33 s (432 k-points) on 4 vCPUs (AMD EPYC), summing to 2.8 min.", "r²SCAN single point, 4 runs (20 atoms, spin-polarised, light settings): from 22 s to 26 s (both of those: 98 k-points) on 16 vCPUs (AMD EPYC), summing to 97 s.", "r²SCAN relaxation (10 atoms, 196 k-points, 7 steps): 14 s on 16 vCPUs (AMD EPYC).", "r²SCAN single point with band energies (10 atoms, 256 k-points, bands at 121 k-points): 11 s on 16 vCPUs (AMD EPYC).", "r²SCAN single point with density of states (10 atoms, 147 k-points, 1,176-point k-mesh for the density of states): 16 s on 16 vCPUs (AMD EPYC).", "r²SCAN+SOC single point with density of states (10 atoms, 147 k-points, 1,176-point k-mesh for the density of states): 44 s on 16 vCPUs (AMD EPYC).", "Together these used 61 vCPU-minutes."]}}